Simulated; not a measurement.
{"formula": "Al(SeO4)F", "space_group": "C2/c", "property": "large polarons", "method": {"name": "r²SCAN, by Fröhlich's model and Feynman's solution of it, from the band masses, the Born charges and the vibrations at Γ", "program": "dft", "known_error": "In our tests on six simple semiconductors and halides, the electrons' coupling lay within 20% of the value that follows from measurements in five (listed by Devreese, arXiv:cond-mat/0004497) and was half of it in CuCl (whose measured phonon we took from memory), and holes, edges of d or f bands and compounds of Pb, Bi or Po weren't tested."}, "notes": ["Spin–orbit coupling is left out. Where an edge is made of the levels of Se, other than s levels, it can change that carrier's mass severalfold, and the other values change with the mass.", "Masses are in electron masses, at the polar phonons' energy from each band edge, and α is the Fröhlich coupling. The model leaves out short-range forces, which can trap a carrier whatever its α.", "The remaining notes are on the crystal's structure and ground state.", "The gap in r²SCAN is typically 20 to 30% too narrow, by our tests."], "caution": "Some of these results are doubtful; see the notes after them.", "structure": {"cell": {"a": 6.591, "b": 8.148, "c": 6.902, "beta": 115}, "sites": [["Al", "4a", 0, 0, 0], ["Se", "4e", 0, 0.3239, 0.25], ["O", "8f", 0.1017, 0.211, 0.1149], ["O", "8f", 0.1964, 0.4413, 0.4181], ["F", "4e", 0, 0.9329, 0.25]], "relaxed_in": "r²SCAN", "starting_structure": "a guess, made by putting other elements into another crystal's structure, and relaxing or resizing it with learned potentials"}, "values": {"electron_frohlich_coupling": 2.22, "electron_polaron_binding_meV": 176, "electron_polaron_mass_m_e": 0.93, "hole_frohlich_coupling": 5.01, "hole_polaron_binding_meV": 414, "hole_polaron_mass_m_e": 14, "mean_longitudinal_polar_phonon_meV": 77}, "ground_state": {"method": "r²SCAN", "program": "dft", "energy_above_hull_meV_per_atom": 0, "magnetic_order": "none"}, "notes_on_the_results": {"notes": ["ε∞ is 2.64 and ε₀ is 6.15, and 1/ε∞ − 1/ε₀, as a mean over directions, is 0.215. The longitudinal polar modes that screen most lie between 46 and 124 meV.", "Electrons, at Γ: the conductivity mass is 0.60, and α uses ⟨√m⟩² = 0.58. Summed over the polar modes, α is 2.22, and with a mean phonon of 77 meV the length √(ħ/2mω) is 9.2 Å. The polaron is bound by 176 meV, and its mass is 0.93.", "Holes, at Γ: the conductivity mass is 3.3, and α uses ⟨√m⟩² = 3.0. Summed over the polar modes, α is 5.01, and with a mean phonon of 77 meV the length √(ħ/2mω) is 4.1 Å. The polaron is bound by 414 meV, and its mass is 14. By direction and band, the masses run from about 1.9 to 6.0 or more, so one mass stands for them only roughly. So heavy a carrier, with so short a length, may really be a small polaron, which this model doesn't describe.", "Each band within 0.12 eV of an edge is calculated out to 0.4 Å⁻¹ from it, and interpolated smoothly between the calculated directions. The conductivity mass is from the carriers' mean squared speed in those bands, by Boltzmann's weights. Their kT is set to two fifths of the phonons' energy, so that a parabolic band's current would be carried at that energy.", "For the coupling and the range of masses, a band is taken as a parabola in each direction, which understates α and the polaron's mass where it flattens further out. Where it doesn't reach the phonons' energy, the parabola is fitted where it comes nearest to that, and is rough. In the coupling, a split-off band counts by its Boltzmann factor at 300 K, or is left out if it's over 0.04 eV away and flat in some direction. A polaron's mass is the conductivity mass times the factor that Feynman's whole solution gives for the ellipsoid that best fits its band.", "The remaining notes are on the crystal's structure and ground state.", "The crystal's relaxation moved far from the starting structure.", "The crystal's relaxation began in space group P-1 with 14 atoms in the primitive cell, and ended within 0.03 Å of the higher symmetry of space group C2/c."]}, "run_times": {"this_property": ["r²SCAN DFPT Γ-point phonons, permittivity and Born charges with their ground state (14 atoms, 72 k-points, further k-points of its own for the field's response): 36 s on 16 vCPUs (Intel Xeon).", "r²SCAN single point with band energies (14 atoms, 72 k-points, bands at 189 k-points): 7 s on 16 vCPUs (Intel Xeon).", "Together these used 11 vCPU-minutes."]}}